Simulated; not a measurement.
{"title": "Sn dissolved in Ni₂Al₃", "series": ["Guests in Ni₂Al₃, on the Al site", "Guests in Ni₂Al₃, on the Ni site", "Sn in intermetallic compounds, on a host atom's site"], "method": "Plane-wave PAW DFT in our DFT code, in a neutral periodic cell of the ideal crystal, of fixed size, at 0 K, with no zero-point energy or spin–orbit coupling. The learned potential PET-MAD-S 1.6 proposed starting structures, and gives none of the values. r²SCAN relaxed them with quicker settings: a 2×2×2 k-mesh, a smearing of 0.2 eV, coarser grids, larger cores for a host's late metals, and plane waves that fade out around 390 eV. r²SCAN's energies are single points at those structures, on a 6×6×6 mesh (interpolated from a coarser one) with that cutoff at 510 eV and a search for lower electronic and magnetic states, and are extrapolated from a smearing of 0.1 eV to none. PBEsol, RPBE and optB86b-vdW gave single points on the coarse mesh, with spin only where r²SCAN has moments and with those structures stretched to each one's own lattice, and take r²SCAN's correction for the mesh.", "definitions": "A solution energy is that of putting one guest atom in the crystal, and is positive where that costs energy. The guest comes from white (β) Sn. A removed host atom goes to a reservoir at either of two limits. Each is where the host meets that pure element (face-centred cubic Ni; face-centred cubic Al) or, if that comes first, where the other element's vacancies cost nothing. Each method has its own limits, which are named as in r²SCAN. These are outer bounds, which ignore antisites, the host's other compounds and any that the guest would form. A relaxation volume is by how much the defect would swell the crystal at a fixed shape (which the bulk modulus also assumes), from the cell's pressure. The strain energy is roughly what that swelling would take off the solution energy, and hasn't been taken off. A route's highest saddle includes the making of any vacancy, and so is its activation energy in equilibrium, along its easiest direction. Routes and sites that aren't listed aren't compared, and may be lower.", "known_errors": "These solution energies haven't been checked against measurements. In compounds, activation energies were on average 51% off the measured ones, and 9 of 10 were too high. That misses our mark for the values. In tests, a final mesh 1.6 times as dense moved 9 solution energies by 0.03 eV on average (0.9% of their size, and 0.06 eV at most). Cells of twice the size moved 15 solution energies by 0.05 eV on average (1.4% of their size, and 0.19 eV at most). VASP in our DFT code's place moved 9 solution energies by 0.01 eV on average (0.3% of their size, and 0.03 eV at most).", "doubts": ["Some of these results are doubtful; see the notes after them."], "host": {"name": "Ni₂Al₃", "structure": "Ni₂Al₃ type", "space_group": "P-3m1 (164)", "r²SCAN lattice constants, Å": [4.005, 4.005, 4.869], "r²SCAN bulk modulus, GPa": 145, "supercell": "90 sites, at least 11.96 Å from their images", "formation energy, eV per atom": {"r²SCAN": -0.64, "PBEsol": -0.62, "RPBE": -0.6, "optB86b-vdW": -0.62}, "r²SCAN mean Bader charges, e": {"Ni": -2.75, "Al": 1.83}, "r²SCAN chemical potentials, in eV from the pure elements'": {"Ni-rich": {"Ni": 0.0, "Al": -1.06}, "Al-rich": {"Ni": -1.6, "Al": 0.0}}}, "sites": {"on the Ni site": {"solution energy, eV": {"against pure Ni": {"r²SCAN": 3.05, "PBEsol": 3.02, "RPBE": 2.97, "optB86b-vdW": 3.09}, "Ni-rich": {"r²SCAN": 3.05, "PBEsol": 3.02, "RPBE": 2.97, "optB86b-vdW": 3.09}, "Al-rich": {"r²SCAN": 1.45, "PBEsol": 1.47, "RPBE": 1.48, "optB86b-vdW": 1.55}}, "agreement": "r²SCAN, PBEsol, RPBE and optB86b-vdW put its value against pure Ni from 2.97 to 3.09 eV, a spread of 4% of r²SCAN's value.", "in r²SCAN": {"guest's nearest atoms' distances, Å": {"Al": [2.57, 2.67, 2.68, 2.68, 2.68, 2.79, 2.79, 2.79], "Ni": [2.69, 2.69, 2.69]}, "guest's Bader charge, e": -1.49, "guest's Bader volume, Å³": 26.9, "guest's moment, μB": 0.0, "relaxation volume, Å³": 16.9, "those distances in the perfect crystal, Å": {"Al": [2.42, 2.42, 2.42, 2.42, 2.44, 2.52, 2.52, 2.52], "Ni": [2.72, 2.72, 2.72]}, "guest's distance from the site, Å": 0.08, "largest move of a host atom, Å": 0.3, "strain energy of the fixed cell, eV": 0.11, "atoms around the guest (x y z from it, Å)": "Al 0.00 0.00 2.57; Al 0.00 0.00 -2.67; Al 0.00 -2.48 -1.01; Al 2.15 1.24 -1.01; Al -2.15 1.24 -1.01; Ni 1.96 -1.13 -1.45; Ni -1.96 -1.13 -1.45; Ni 0.00 2.27 -1.45; Al 2.25 -1.30 1.01; Al 0.00 2.60 1.01; Al -2.25 -1.30 1.01"}}, "on the Al site": {"solution energy, eV": {"against pure Al": {"r²SCAN": 0.69, "PBEsol": 0.61, "RPBE": 0.72, "optB86b-vdW": 0.75}, "Ni-rich": {"r²SCAN": -0.38, "PBEsol": -0.42, "RPBE": -0.27, "optB86b-vdW": -0.28}, "Al-rich": {"r²SCAN": 0.69, "PBEsol": 0.61, "RPBE": 0.72, "optB86b-vdW": 0.75}}, "agreement": "r²SCAN, PBEsol, RPBE and optB86b-vdW put its value against pure Al from 0.61 to 0.75 eV, a spread of 20% of r²SCAN's value.", "in r²SCAN": {"guest's nearest atoms' distances, Å": {"Ni": [2.47, 2.53, 2.57, 2.57, 2.57], "Al": [2.79, 2.79, 2.79, 2.98, 2.98, 2.98]}, "guest's Bader charge, e": -0.11, "guest's Bader volume, Å³": 21.0, "guest's moment, μB": 0.0, "relaxation volume, Å³": 6.5, "those distances in the perfect crystal, Å": {"Ni": [2.42, 2.44, 2.52, 2.52, 2.52], "Al": [2.73, 2.73, 2.73, 2.88, 2.88, 2.88]}, "guest's distance from the site, Å": 0.06, "largest move of a host atom, Å": 0.1, "strain energy of the fixed cell, eV": 0.02, "atoms around the guest (x y z from it, Å)": "Ni 0.00 0.00 2.47; Ni 0.00 0.00 -2.53; Ni 0.00 -2.34 -1.07; Ni 2.03 1.17 -1.07; Ni -2.03 1.17 -1.07; Al 0.00 -2.41 1.41; Al -2.09 1.21 1.41; Al 2.09 1.20 1.41; Al -2.02 -1.17 -1.84; Al 0.00 2.34 -1.84; Al 2.02 -1.17 -1.84", "each Wyckoff site's energy over the lowest, with the quicker settings, eV": [["1a", 0.48], ["2d", 0.0]]}}}, "compared": {"Ni-rich": {"lowest of these sites": {"r²SCAN": "Al site", "PBEsol": "Al site", "RPBE": "Al site", "optB86b-vdW": "Al site"}, "each route's highest saddle over the guest on its lowest site, eV": {"by Ni vacancies": {"r²SCAN": 7.04, "PBEsol": 6.9, "RPBE": 6.35, "optB86b-vdW": 6.61}, "by Al vacancies": {"r²SCAN": 2.83, "PBEsol": 2.62, "RPBE": 2.38, "optB86b-vdW": 2.45}}, "lowest of these routes": {"r²SCAN": "by Al vacancies", "PBEsol": "by Al vacancies", "RPBE": "by Al vacancies", "optB86b-vdW": "by Al vacancies"}}, "Al-rich": {"lowest of these sites": {"r²SCAN": "Al site", "PBEsol": "Al site", "RPBE": "Al site", "optB86b-vdW": "Al site"}, "each route's highest saddle over the guest on its lowest site, eV": {"by Ni vacancies": {"r²SCAN": 2.78, "PBEsol": 2.76, "RPBE": 2.39, "optB86b-vdW": 2.49}, "by Al vacancies": {"r²SCAN": 3.9, "PBEsol": 3.66, "RPBE": 3.38, "optB86b-vdW": 3.48}}, "lowest of these routes": {"r²SCAN": "by Ni vacancies", "PBEsol": "by Ni vacancies", "RPBE": "by Ni vacancies", "optB86b-vdW": "by Ni vacancies"}}}, "notes_on_the_results": {"doubts": ["The route by Ni vacancies has doubts, which its own record lists.", "The route by Al vacancies has doubts, which its own record lists."]}, "run_times": ["r²SCAN relaxation of the perfect supercell, in our DFT code (90 atoms): 26 s on 16 vCPUs (AMD EPYC).", "r²SCAN single points at the full cutoff, on the fine mesh with a search for lower electronic states, and on the coarse mesh, in our DFT code, 3 runs (90 atoms): 25 to 27 s each on one H100.", "single points in PBEsol, RPBE, optB86b-vdW, in our DFT code, 3 runs (90 atoms): 9 to 13 s each on one H100.", "relaxations of a reference crystal or molecule in each functional, in our DFT code, 8 runs (1 to 5 atoms): 6 to 34 s each on 8 vCPUs (AMD EPYC, Intel Xeon).", "a search for single sites' forms with the learned potential PET-MAD-S 1.6, which only proposes structures, 2 runs (90 atoms): 87 to 117 s each on 4 vCPUs (AMD EPYC).", "r²SCAN relaxations of one site, in our DFT code, 2 runs (90 atoms): 37 to 74 s each on 8 vCPUs (AMD EPYC 9755, Intel Xeon 6975P-C)."]}